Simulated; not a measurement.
{"formula": "Y2Ge2O7", "space_group": "Fd-3m", "property": "Seebeck coefficient against doping and temperature", "of": {"carriers": "electrons"}, "method": {"name": "Boltzmann equation at a constant relaxation time, on HSE06's bands with spin–orbit coupling, as our own script fitted them to its levels and r²SCAN's", "program": "The DFT code and BoltzTraP2 26.3.1", "known_error": "In our only tests with gaps over 1 eV in r²SCAN, on three oxides and TiCoSb, whose gaps reach 2.2 eV, it fell short of all 14 measured coefficients, typically by a third."}, "notes": ["BoltzTraP2 interpolated the bands from 74 k-points that symmetry leaves distinct, and misses further points near the edges by about 4 meV.", "Each mass is that of one parabolic band with as many electrons and the same conductivity or Seebeck coefficient.", "While one sign of carrier conducts, the coefficient depends on how the relaxation time changes with energy, and not on its length. The second set of values has scattering in proportion to the density of states, which in doped crystals missed measurements by more, nearly always falling short, and sometimes had the wrong sign.", "The highest power factor is sought among the dopings of 10¹⁷ to 10²¹ per cm³ that give the coefficient the carriers' own sign, and leave the Fermi level within 0.5 eV of the gap.", "Doping only moves the Fermi level in the static crystal's bands, which is crude at 10²¹ per cm³. Phonon drag and polarons are left out, and whether the crystal can be so doped or so heated isn't calculated.", "The remaining notes are on the crystal's structure and ground state.", "The gap in r²SCAN is typically 20 to 30% too narrow, by our tests."], "caution": "Some of these results are doubtful; see the notes after them.", "structure": {"origin_choice": 2, "cell": {"a": 9.915}, "sites": [["Y", "16c", 0, 0, 0], ["Ge", "16d", 0.5, 0.5, 0.5], ["O", "8a", 0.125, 0.125, 0.125], ["O", "48f", 0.4236, 0.125, 0.125]], "relaxed_in": "r²SCAN", "starting_structure": "a calculated one from the Materials Project"}, "values": {"net_doping_per_cm3": [1e+18, 1e+19, 1e+20, 1e+21], "seebeck_coefficient_microvolt_per_K": {"300 K": [-353, -168, -48, null], "600 K": [-443, -249, -91, null], "900 K": [-496, -301, -127, null]}, "seebeck_coefficient_with_scattering_by_density_of_states_microvolt_per_K": {"300 K": [-304, -128, -28, null], "600 K": [-393, -203, -58, null], "900 K": [-445, -251, -86, null]}, "conductivity_over_relaxation_time_1e18_per_ohm_m_s": {"300 K": [0.083, 0.82, 7.6, null], "600 K": [0.08, 0.8, 7.5, null], "900 K": [0.078, 0.77, 7.3, null]}, "fermi_level_above_the_conduction_band_bottom_eV": {"300 K": [-0.04, 0.04, 0.22, null], "600 K": [-0.14, 0.0, 0.21, null], "900 K": [-0.25, -0.07, 0.19, null]}, "conductivity_mass_in_electron_masses": {"300 K": [0.34, 0.34, 0.37, null], "600 K": [0.35, 0.35, 0.38, null], "900 K": [0.36, 0.37, 0.38, null]}, "seebeck_mass_in_electron_masses": {"300 K": [0.33, 0.33, 0.35, null], "600 K": [0.34, 0.34, 0.35, null], "900 K": [0.34, 0.34, 0.35, null]}, "highest_power_factor_over_relaxation_time_1e10_W_per_m_K2_s": {"300 K": 2.4, "600 K": 6.6, "900 K": 12}, "doping_at_that_power_factor_per_cm3": {"300 K": 2e+19, "600 K": 5e+19, "900 K": 9e+19}, "seebeck_coefficient_at_that_power_factor_microvolt_per_K": {"300 K": -131, "600 K": -131, "900 K": -134}, "gap_of_these_bands_eV": 5.19}, "ground_state": {"method": "r²SCAN", "program": "dft", "energy_above_hull_meV_per_atom": 0, "magnetic_order": "none"}, "notes_on_the_results": {"notes": ["The bands are r²SCAN's, corrected by a fit to HSE06's own levels at 33 k-points. Near the edges the fit misses a point that is left out of it by about 3 meV, on average.", "The bands have a gap of 5.19 eV, against a gap of 4.10 eV in r²SCAN with spin–orbit coupling.", "Within 0.3 eV of their bottom, the conduction bands have minima at Γ (one valley).", "A null Seebeck coefficient at one doping is where the Fermi level would lie over 0.5 eV beyond the gap, which wasn't calculated."]}, "run_times": {"this_property": ["r²SCAN+SOC single point with band energies, 5 runs (22 atoms, 4×4×4 k-mesh): from 9 s (bands at 3 k-points) to 26 s (bands at 46 k-points) on 16 vCPUs (AMD EPYC), summing to 85 s.", "Gaussian-process model of a hybrid's correction to the bands, 3 runs: 1 to 2 s each on 4 vCPUs (AMD EPYC), summing to 5 s.", "HSE06+SOC single point with band energies, 3 runs (22 atoms, 16 k-points, light settings): from 86 s (bands at 9 k-points) to 1.8 min (bands at 12 k-points) on 16 vCPUs (AMD EPYC), summing to 4.9 min.", "BoltzTraP2, band interpolation and Boltzmann transport (22 atoms, 14 bands, 74 irreducible k-points): 8 s on 4 vCPUs (AMD EPYC).", "BoltzTraP2, band interpolation and search for valleys (22 atoms, 14 bands, 74 irreducible k-points): 3 s on 4 vCPUs (AMD EPYC).", "Together these used 1.7 vCPU-hours."]}}